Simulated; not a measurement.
{"material": "amorphous SiO₂/largely crystalline HfO₂ with an oxide layer of 75% In and 25% Ge", "family": "dipole layers between amorphous silica and largely crystalline hafnia", "design": {"dopant": "Ge", "codopant": "In", "share": 75}, "added_cations_1e14_per_cm2": {"Ge": 1.81, "In": 5.44}, "method": "Learned potentials made this structure. NEP89 quenched the two films, and PET-MAD relaxed them, and then, with every mass set to 25 u, melted the middle of the stack at 5000 K, held it at 3200 K for 4.5 ps, cooled it to 1400 K in 9 ps and then to 100 K, and relaxed it. r²SCAN at 500 eV (PAW, Γ point, dipole correction) then relaxed it for up to 12 steps, towards 0.12 eV/Å. Atoms tagged 0 stayed where the potentials put them, and those tagged 2 moved as one body. The undoped stacks' and crystalline oxides' values were calculated beforehand in the DFT code, with the same PAW files. A threshold shift is the vacuum step of a blank, which is the same stack with a layer of HfO₂, less this stack's.", "check_against_measurements": "This method missed its check: for six elements, differences between mean shifts were 0.32 V off, where 0.25 was allowed and predicting no change gives 0.44. That supports a large change's direction, and not its size. The other quantities are unchecked. No measured shift was compared for Ge. No measured shift was compared for In.", "limits": "There is no silicon channel, gate metal or fixed charge, and the layer was put at the interface by hand. The potentials have no explicit long-range electrostatics. PET-MAD's energies favour large dipoles more than r²SCAN's do, so it probably exaggerates differences between layers. The slab's free faces can set its gap. The melt's height is fixed by an assumed volume for each oxide, which the added thickness mostly repeats.", "note": "This is one small glass. Its step scatters from glass to glass by 0.6 to 1.2 V, depending on the layer, so only the mean of many is a prediction. A state's shares are as the DFT code divides it among the atoms, and another division would give other shares.", "zero_of_the_shifts": "The blank only adds HfO₂ to HfO₂, which should shift nothing, yet its vacuum step lies 0.26 ± 0.05 V from that of the stack with no layer, for an unknown cause. So the zero of these shifts is unsure by about that much, and those from the blank were mostly more negative than the measured ones. This layer's mean shift is negative from the blank and positive from the stack with no layer, so the calculation doesn't show which way it moves a threshold.", "threshold_shift_of_all_cells_V": {"mean": -0.143, "standard_error": 0.076, "cells": 127, "mean_from_the_stack_with_no_layer": 0.118}, "r2SCAN": {"vacuum_step_hafnia_less_silica_eV": 0.337, "slab_gap_eV": 2.104, "highest_filled_state_shares": {"Si": 0.0, "O": 0.95, "Hf": 0.05, "In": 0.0, "Ge": 0.0}, "lowest_empty_state_shares": {"Si": 0.04, "O": 0.57, "Hf": 0.03, "In": 0.34, "Ge": 0.01}, "threshold_shift_V": -1.88, "largest_force_left_eV_per_angstrom": 0.119, "dopants": {"Ge": {"effective_coordination_number": 3.97, "oxygen_bond_angstrom": 1.749, "share_of_its_oxygens_on_Si": 0.25, "share_of_its_oxygens_on_Hf": 0.62}, "In": {"effective_coordination_number": 4.28, "oxygen_bond_angstrom": 2.108, "share_of_its_oxygens_on_Si": 0.35, "share_of_its_oxygens_on_Hf": 0.6}}, "Si_O_Si_bridges": 42, "oxygens_on_one_Si": 11, "O_O_bonds": 0}, "structure_from_the_learned_potentials": {"cell_angstrom": [10.5, 10.5, 29.0], "elements": "Si O Si Si Si O O O O Si O O Si O O O O O Si O O Si O O Si Si O Si O Si O O O O Si O O Si O Si O O O Si Si O Si Si Si O Si O O O Si O O O O O O O O Si O O O O O Si O O Hf O Hf O O O O O O Hf O O O Hf Hf O Hf O O Hf Hf Hf O O Hf O Hf O O Hf Hf Hf O Hf O O O Hf O O Hf Hf Hf O O O O O O Hf O O Hf O O O O O O O O O O Hf O O Hf Hf O O O O O O O O O In In O In O Ge O In O Ge O O O In O In", "tags": "000010011100010000011100110110011101101110000110110000111001101111001000221212122212212122222111211121122122221122122121122111222221111112111111111111111111111111111", "positions_angstrom": [[8.664, 9.329, 6.214], [10.185, 8.838, 6.153], [7.684, 6.596, 6.067], [7.259, 2.282, 8.493], [8.085, 8.506, 11.489], [2.057, 10.131, 6.135], [5.978, 1.662, 7.699], [2.447, 4.955, 11.42], [4.246, 3.366, 12.502], [2.6, 2.261, 9.158], [9.453, 3.037, 5.22], [3.985, 9.291, 7.61], [4.941, 5.082, 6.24], [9.943, 1.062, 11.549], [10.035, 4.465, 7.469], [1.264, 8.725, 8.199], [8.048, 9.364, 7.734], [1.68, 3.224, 8.266], [7.469, 8.053, 8.534], [7.244, 5.295, 16.422], [3.3, 7.515, 9.317], [8.091, 5.219, 15.076], [6.226, 5.941, 5.724], [8.746, 0.332, 5.604], [5.233, 4.423, 9.172], [3.853, 4.258, 11.25], [8.416, 2.32, 7.378], [8.351, 1.056, 11.274], [4.295, 1.101, 10.848], [5.539, 1.998, 6.153], [4.389, 0.881, 5.883], [0.13, 5.932, 12.308], [0.858, 7.553, 10.49], [7.891, 1.646, 9.833], [3.386, 0.126, 6.924], [1.761, 1.888, 10.469], [0.386, 4.822, 9.898], [2.026, 5.938, 6.088], [7.781, 10.07, 11.269], [3.836, 10.068, 11.144], [6.648, 3.698, 9.049], [6.88, 1.986, 5.231], [7.811, 8.13, 5.466], [4.512, 8.522, 8.912], [0.859, 4.606, 8.383], [7.507, 1.793, 12.494], [0.87, 1.803, 11.845], [1.22, 8.806, 6.577], [0.816, 4.768, 11.464], [5.047, 5.174, 10.603], [9.922, 4.499, 5.84], [8.8, 5.603, 5.445], [1.813, 5.718, 7.689], [5.887, 7.891, 8.393], [0.432, 7.523, 12.075], [0.434, 3.346, 12.117], [6.966, 7.936, 12.491], [4.932, 5.23, 7.844], [3.539, 5.602, 5.622], [2.392, 9.679, 10.463], [8.349, 6.751, 14.562], [0.9, 5.006, 5.324], [4.947, 9.256, 10.268], [1.921, 8.348, 9.617], [8.01, 7.848, 10.024], [9.534, 8.341, 12.175], [4.967, 3.49, 5.929], [1.839, 7.519, 5.835], [1.557, 8.065, 13.023], [8.409, 1.913, 5.807], [7.998, 6.759, 7.682], [3.024, 1.074, 8.168], [6.139, 5.312, 22.254], [7.251, 3.562, 21.964], [5.5, 10.387, 15.782], [9.972, 0.06, 21.766], [7.064, 1.378, 16.123], [7.581, 1.813, 23.778], [8.739, 5.29, 19.776], [4.772, 1.81, 23.729], [9.971, 3.555, 21.762], [3.475, 0.06, 23.353], [3.407, 5.343, 19.578], [2.003, 0.059, 21.961], [7.252, 0.065, 21.964], [1.583, 8.962, 17.61], [0.887, 1.81, 22.243], [10.126, 9.792, 17.729], [0.889, 8.81, 22.245], [2.33, 8.811, 23.775], [2.33, 1.812, 23.769], [8.727, 3.56, 23.351], [0.889, 5.308, 22.244], [10.015, 3.691, 19.541], [8.375, 3.193, 18.386], [7.946, 0.333, 18.899], [6.14, 8.814, 22.252], [7.336, 4.236, 14.016], [9.843, 7.096, 19.62], [0.675, 4.02, 17.765], [4.723, 0.063, 21.77], [4.54, 7.05, 19.694], [1.992, 5.604, 18.157], [8.726, 0.062, 23.352], [7.583, 5.311, 23.78], [0.49, 3.27, 15.863], [10.024, 1.811, 23.722], [4.773, 5.311, 23.728], [2.001, 7.06, 21.962], [6.136, 1.813, 22.253], [7.88, 9.644, 14.672], [5.812, 3.733, 18.069], [3.475, 7.059, 23.354], [3.473, 3.56, 23.353], [9.855, 10.421, 19.66], [9.97, 7.059, 21.762], [4.773, 8.81, 23.725], [3.147, 7.781, 18.414], [2.33, 5.31, 23.774], [9.825, 1.664, 15.207], [5.908, 2.012, 20.028], [8.729, 7.06, 23.353], [7.583, 8.816, 23.779], [0.159, 1.803, 19.991], [4.65, 3.623, 19.686], [3.08, 2.796, 18.792], [4.722, 7.06, 21.769], [10.025, 5.308, 23.719], [4.722, 3.56, 21.77], [2.002, 3.562, 21.957], [10.025, 8.805, 23.721], [9.498, 4.453, 15.38], [0.721, 8.84, 19.985], [5.92, 5.364, 20.127], [2.269, 0.123, 18.388], [7.213, 8.775, 18.791], [0.632, 7.083, 17.964], [7.251, 7.064, 21.969], [6.822, 1.888, 18.174], [7.218, 5.303, 18.383], [8.714, 8.759, 20.164], [8.297, 7.168, 18.24], [2.23, 1.912, 16.2], [0.998, 9.366, 15.629], [3.874, 3.376, 9.663], [3.598, 9.329, 15.939], [1.738, 1.175, 13.068], [5.795, 8.646, 20.136], [5.651, 8.191, 14.919], [9.577, 10.148, 15.757], [4.452, 7.352, 16.446], [1.707, 3.939, 14.544], [5.432, 1.566, 12.442], [4.786, 1.103, 17.308], [3.093, 1.464, 17.688], [4.816, 1.407, 14.389], [7.97, 2.412, 14.588], [3.099, 5.833, 16.562], [7.245, 8.045, 14.223], [6.384, 9.428, 17.159], [5.746, 6.906, 18.078], [3.979, 9.828, 12.727], [2.401, 9.548, 14.092], [0.732, 5.357, 20.057], [3.066, 2.517, 14.267]]}, "structure_after_r2SCAN": {"cell_angstrom": [10.5, 10.5, 29.0], "elements": "Si O Si Si Si O O O O Si O O Si O O O O O Si O O Si O O Si Si O Si O Si O O O O Si O O Si O Si O O O Si Si O Si Si Si O Si O O O Si O O O O O O O O Si O O O O O Si O O Hf O Hf O O O O O O Hf O O O Hf Hf O Hf O O Hf Hf Hf O O Hf O Hf O O Hf Hf Hf O Hf O O O Hf O O Hf Hf Hf O O O O O O Hf O O Hf O O O O O O O O O O Hf O O Hf Hf O O O O O O O O O In In O In O Ge O In O Ge O O O In O In", "tags": "000010011100010000011100110110011101101110000110110000111001101111001000221212122212212122222111211121122122221122122121122111222221111112111111111111111111111111111", "positions_angstrom": [[8.664, 9.329, 6.214], [10.185, 8.838, 6.153], [7.684, 6.596, 6.067], [7.259, 2.282, 8.493], [8.037, 8.605, 11.489], [2.057, 10.131, 6.135], [5.978, 1.662, 7.699], [2.428, 5.106, 11.388], [4.168, 3.437, 12.436], [2.607, 2.257, 9.186], [9.453, 3.037, 5.22], [3.985, 9.291, 7.61], [4.941, 5.082, 6.24], [9.854, 1.189, 11.616], [10.035, 4.465, 7.469], [1.264, 8.725, 8.199], [8.048, 9.364, 7.734], [1.68, 3.224, 8.266], [7.469, 8.053, 8.534], [7.132, 5.671, 16.286], [3.296, 7.528, 9.334], [8.087, 5.656, 15.01], [6.226, 5.941, 5.724], [8.746, 0.332, 5.604], [5.23, 4.441, 9.178], [3.814, 4.377, 11.216], [8.416, 2.32, 7.378], [8.264, 1.159, 11.315], [4.239, 1.196, 10.637], [5.539, 1.998, 6.153], [4.389, 0.881, 5.883], [0.117, 6.064, 12.321], [0.852, 7.619, 10.511], [7.905, 1.669, 9.814], [3.386, 0.126, 6.924], [1.696, 1.927, 10.468], [0.379, 4.911, 9.879], [2.026, 5.938, 6.088], [7.708, 10.169, 11.283], [3.797, 10.176, 11.033], [6.629, 3.696, 9.04], [6.88, 1.986, 5.231], [7.811, 8.13, 5.466], [4.512, 8.522, 8.912], [0.859, 4.606, 8.383], [7.345, 1.966, 12.428], [0.793, 1.924, 11.842], [1.22, 8.806, 6.577], [0.794, 4.908, 11.454], [5.048, 5.24, 10.58], [9.922, 4.499, 5.84], [8.8, 5.603, 5.445], [1.813, 5.718, 7.689], [5.887, 7.891, 8.393], [0.405, 7.66, 12.094], [0.394, 3.476, 12.065], [6.908, 8.036, 12.473], [4.932, 5.23, 7.844], [3.539, 5.602, 5.622], [2.367, 9.733, 10.394], [8.344, 7.222, 14.617], [0.9, 5.006, 5.324], [4.928, 9.304, 10.248], [1.917, 8.367, 9.615], [7.995, 7.919, 10.028], [9.507, 8.473, 12.131], [4.967, 3.49, 5.929], [1.839, 7.519, 5.835], [1.521, 8.277, 13.016], [8.409, 1.913, 5.807], [7.998, 6.759, 7.682], [3.024, 1.074, 8.168], [5.902, 5.832, 22.126], [7.013, 4.082, 21.835], [5.347, 10.751, 15.776], [9.735, 0.58, 21.638], [6.85, 1.898, 16.012], [7.344, 2.333, 23.649], [8.504, 5.768, 19.653], [4.535, 2.329, 23.601], [9.734, 4.075, 21.633], [3.237, 0.579, 23.224], [3.187, 5.803, 19.444], [1.765, 0.578, 21.832], [7.015, 0.584, 21.836], [1.276, 9.377, 17.635], [0.65, 2.329, 22.114], [9.861, 10.306, 17.639], [0.652, 9.329, 22.117], [2.093, 9.33, 23.647], [2.092, 2.332, 23.64], [8.49, 4.079, 23.222], [0.652, 5.828, 22.115], [9.814, 4.186, 19.425], [8.189, 3.693, 18.262], [7.712, 0.876, 18.865], [5.902, 9.333, 22.124], [7.418, 4.704, 13.861], [9.575, 7.572, 19.512], [0.539, 4.429, 17.692], [4.486, 0.582, 21.641], [4.321, 7.528, 19.561], [1.755, 6.093, 18.063], [8.489, 0.582, 23.224], [7.346, 5.83, 23.651], [0.387, 3.645, 15.796], [9.787, 2.33, 23.594], [4.536, 5.831, 23.6], [1.764, 7.579, 21.833], [5.899, 2.332, 22.124], [7.837, 10.046, 14.336], [5.584, 4.222, 17.931], [3.238, 7.578, 23.225], [3.235, 4.079, 23.224], [9.593, 10.958, 19.564], [9.732, 7.578, 21.634], [4.536, 9.329, 23.597], [2.839, 8.152, 18.302], [2.093, 5.829, 23.646], [9.663, 2.092, 15.15], [5.725, 2.546, 19.912], [8.492, 7.58, 23.225], [7.346, 9.336, 23.651], [-0.057, 2.308, 19.869], [4.44, 4.119, 19.573], [2.927, 3.165, 18.746], [4.484, 7.58, 21.64], [9.788, 5.827, 23.59], [4.484, 4.08, 21.642], [1.765, 4.081, 21.829], [9.788, 9.325, 23.593], [9.498, 4.94, 15.358], [0.472, 9.332, 19.801], [5.697, 5.893, 19.982], [2.099, 0.505, 18.36], [7.013, 9.318, 18.673], [0.32, 7.513, 17.834], [7.014, 7.583, 21.841], [6.644, 2.419, 18.069], [7.003, 5.793, 18.251], [8.473, 9.262, 20.046], [8.023, 7.651, 18.16], [2.139, 2.284, 16.175], [0.81, 9.782, 15.599], [3.831, 3.465, 9.646], [3.506, 9.684, 15.82], [1.663, 1.337, 13.082], [5.528, 9.159, 19.95], [5.56, 8.565, 14.856], [9.342, 10.546, 15.669], [4.214, 7.653, 16.239], [1.606, 4.217, 14.412], [5.265, 1.569, 12.384], [4.651, 1.367, 17.34], [2.953, 1.817, 17.682], [4.692, 1.631, 14.34], [7.81, 2.83, 14.472], [2.822, 6.2, 16.407], [7.158, 8.417, 14.185], [6.688, 9.909, 16.845], [5.48, 7.381, 17.89], [3.921, 10.106, 12.636], [2.244, 9.861, 14.065], [0.5, 5.87, 19.933], [2.972, 2.788, 14.252]]}, "run_times": ["melt and quench of 2 cells with the learned potential PET-MAD, 64 runs (165 atoms): 2,403 to 6,592 s each on 4 vCPUs (AMD EPYC, Intel Xeon).", "r²SCAN relaxation, 128 runs (165 atoms): 144 to 1,420 s each on 16 vCPUs (AMD EPYC, Intel Xeon).", "HSE06 single point, 4 runs (165 atoms): 436 to 690 s each on 16 vCPUs (AMD EPYC, Intel Xeon)."]}